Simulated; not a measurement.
{"formula": "HfNbMnFe", "space_group": "P4mm", "property": "plasma frequency and Fermi velocity", "method": {"name": "r²SCAN", "program": "The DFT code and BoltzTraP2 26.3.1", "known_error": "In our tests on 28 metals, its plasma frequencies missed the measured ones by 13% in the median and were mostly too high, most of all in the magnets Fe and FeSn, at 1.7 and 2.6 times the measured."}, "notes": ["BoltzTraP2 interpolated the bands from 408 irreducible k-points. The sums over the Fermi surface are at 300 K, without spin–orbit coupling. The plasma frequency is Drude's, unscreened. All electrons are taken to have one mean free path λ, which isn't calculated. Correlations that make electrons heavier are left out.", "These are the figures of the magnetic order that is given, and can change much with that order.", "The remaining notes are on the crystal's structure and ground state.", "r²SCAN puts the magnetic metals Cr, Fe and Co too low in energy beside many of their compounds, so one that has been made can seem unstable, most of all where that element is among its competing phases.", "r²SCAN can give a metal moments that are too large, or that the real one lacks, and can choose the wrong order."], "values": {"plasma_frequency_eV": 3.57, "rms_fermi_velocity_1e5_m_per_s": 5.38, "resistivity_times_mean_free_path_1e-16_ohm_m2": 21.3, "lowest_plasma_frequency_eV": 2.96, "highest_plasma_frequency_eV": 3.84, "resistivity_times_mean_free_path_along_best_axis_1e-16_ohm_m2": 18.4, "resistivity_times_mean_free_path_along_worst_axis_1e-16_ohm_m2": 31.4}, "structure": {"cell": {"a": 3.101, "c": 6.18}, "sites": [["Hf", "1a", 0, 0, 0], ["Nb", "1a", 0, 0, 0.4971], ["Mn", "1b", 0.5, 0.5, 0.2625], ["Fe", "1b", 0.5, 0.5, 0.7392]], "relaxed_in": "r²SCAN", "starting_structure": "a calculated one from the Alexandria database"}, "ground_state": {"method": "r²SCAN", "program": "dft", "energy_above_hull_meV_per_atom": 144, "magnetic_order": "antiferromagnetic"}, "notes_on_the_results": {"notes": ["The plasma frequency is 3.84 eV in the ab plane and 2.96 along c, with a root mean square of 3.57. On their own k-mesh, these sums have 0.25 states per eV and atom at the Fermi level.", "The resistivity times λ is 18.4 × 10⁻¹⁶ Ω m² in the ab plane and 31.4 along c, with a harmonic mean of 21.3."]}, "run_times": {"this_property": ["r²SCAN single point with band energies, 5 runs (8 atoms, 1,800 k-points, spin-polarised): from 32 s to 98 s (both of those: bands at 320 k-points) on 16 vCPUs, summing to 4.2 min.", "BoltzTraP2, band interpolation and Boltzmann transport, 3 runs (8 atoms, 14 bands): from 9 s (84 irreducible k-points) to 11 s (408 irreducible k-points) on 4 vCPUs (AMD EPYC), summing to 29 s.", "Together these used 70 vCPU-minutes."]}}